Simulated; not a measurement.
{"step": "MoI4* → MoI3* + I*", "face": "β-Mo₂N(001)", "about": "Part of a network of reactions for the thermal atomic layer deposition of Mo2N on itself. The slab was cut from the crystal at rev-vdW-DF2's lattice (a = 4.244, c = 7.987 Å), and is 10.3 Å thick, with its lowest 67% of atoms held and Mo and N outermost. In rev-vdW-DF2 it had the lowest surface energy of 12 endings with the film's own formula, of 8 low-index faces that aren't polar, each in its smallest cell. In rev-vdW-DF2's tests of this slab with Cl, CO and an adatom, a finer k-mesh than the energies' moved an energy of adsorption by up to 0.03 eV (1.3%), a wider cell (where the site was the same) by 0.01 eV (0.4%), and more held layers by 0.01 eV (0.6%), where the percentages are of those energies' mean size. In rev-vdW-DF2 3.5% of the bulk crystal's phonon modes are imaginary, down to 125i cm⁻¹, so it may distort, though this slab didn't. By that functional's static energies this ending would take up more N wherever the film is stable, so a lone fragment here binds to a face that would probably be partly covered. Vibrations are taken on a rigid slab, so by the reduced mass the stretch of a bond to one of its N, other than H's, can be a quarter or more too low. The film is taken to be this form of the crystal, though it may grow in another, or be amorphous.", "method": "Plane-wave PAW DFT in our DFT code. rev-vdW-DF2 made the structures and vibrations, from starts that learned potentials proposed, and r²SCAN+rVV10, optB88-vdW and RPBE are single points on those structures. optB88-vdW is close kin to rev-vdW-DF2, so their agreement shows little, and RPBE has no dispersion, so it binds large fragments too weakly. A star marks what is adsorbed. Each fragment is alone in its cell on a clean face, where a film that grows is crowded and rough. Energies are electronic, with no zero-point energy unless they say so. The slab is Mo72N36, with its lowest 72 atoms held, in a cell of 1.08 nm² by 25 Å, with a dipole correction. Its k-mesh is 2×2 shifted for structures and 3×3 shifted for energies, which are extrapolated from a Gaussian smearing of 0.2 eV. Each energy had a search for lower electronic states. rev-vdW-DF2's also tested for a magnet, and the other methods have spin only where it found one. Wavenumbers are with the slab held still, so by the reduced mass the stretch of a bond to one of its atoms is too low, by up to about half where that atom is much the lighter. Reactants and products are each at their lowest found, and apart, from runs that aren't among those timed here. For a metal complex that any cycle doses, a whole silane, H2, O2, O3 and N2O, that is only among the forms in which it lands from the gas. Free molecules and solids were relaxed in rev-vdW-DF2 too, in cells and meshes of their own, and each method has one cutoff for them and the slab. Atoms count as bonded within 1.22 times the sum of their covalent radii plus 0.1 Å, and hollows of different stacking aren't told apart.", "search": "The learned potential PET-MAD began 18 scans and 40 guesses with the bonds half made, and refined the lowest, which it also tried at 24 other places. Another learned potential climbed from 32 copies of the lowest tops. DFT tried 3 of the lowest paths, and a lower one may exist. Moves between sites and conformers are taken to be faster than the step. One calculator jumped between all these structures, which is the likely cause of any warning on its trajectory's energy.", "known_errors": ["Against 15 barriers of small molecules on Ru, Rh, Ir and NiAl, derived from measurements (three are those of functionals that match molecular beams, one of them RPBE), the mean absolute error was 0.41 eV (46% of the mean size) in rev-vdW-DF2, 0.50 (55%) in r²SCAN+rVV10, 0.35 (39%) in optB88-vdW and 0.16 (18%) in RPBE. On average rev-vdW-DF2 put the 7 from the gas 0.56 eV (77%) too low, the 5 splittings on the surface 0.29 eV (31%) too low and the 3 recombinations 0.28 eV (22%) too high. In rev-vdW-DF2, 29 differences between them of over 0.2 eV (0.87 on average) were 58% off, and 86% had the right sign. So rev-vdW-DF2 missed our pass mark (0.2 eV and 25%, with differences under 50% off and 85% right in sign). RPBE met it. Trends between faces are barely tested. No measured case had a halogen, a precursor or a large ligand, or was on Mo or a silicide.", "In all 26 whole reactions that were checked against tabulated enthalpies (of metal halides, carbonyls and RuO₄), all four methods put the way from the gaseous precursor to the film too far uphill, by a mean 1.6 to 1.9 eV a molecule (47% to 57% of the mean size). Their spread doesn't show this error, and how it's shared among the steps is unknown.", "A random 162 steps were searched again on PET-MAD alone, about three times as hard and from another seed. In rev-vdW-DF2 its top was over 0.1 eV lower (about 14% of a typical barrier) in 24, and that much higher in 11. Only 10 of the lower ones were converged saddles that lead to the products, and those were at most 0.5 eV lower.", "As a test of the program alone, VASP made r²SCAN+rVV10 single points on the same structures for 1099 steps of smaller fragments without spin. Its barriers differed from our DFT code's by a mean 0.004 eV (0.6% of their mean size), and by at most 0.03."], "outcome": "On the lowest proposed path DFT found no saddle, and its start relaxed straight to the products. The top is no stationary point: DFT relaxed it with its reacting coordinates held where PET-MAD's path was highest, and with springs on any other bond within the adsorbate that was about to part.", "top_above_the_free_molecule_eV": {"rev-vdW-DF2": -6.41, "r²SCAN+rVV10": -6.74, "optB88-vdW": -6.38, "RPBE": -3.85, "range": "2.89 eV, 49% of their mean size (0.36 eV without RPBE)", "signs": "agree"}, "rates": {"about": "By transition-state theory, at kT/h over the highest in free energy of the top and the two sides, with no tunnelling, diffusion or count of equivalent paths. Where two fragments meet, a constant is per site, and is to be multiplied by both coverages. The adsorbate's atoms vibrate harmonically on a rigid slab, with imaginary modes and those under 50 cm⁻¹ raised to that, which understates the entropy of what is loosely bound.", "°C": [200, 300, 400], "backward": {"rev-vdW-DF2_zero_point_change_to_the_top_eV": 0.0, "rev-vdW-DF2_prefactor_over_the_top_at_300_°C_per_s": "5.6e+11", "log10_rate_constant_per_s": {"rev-vdW-DF2": [9.9, 10.2, 10.4], "r²SCAN+rVV10": [10.3, 10.5, 10.7], "optB88-vdW": [10.7, 10.9, 11.0], "RPBE": [11.5, 11.5, 11.5], "range": [1.6, 1.3, 1.1], "range_without_RPBE": [0.8, 0.7, 0.6]}}}, "in_rev-vdW-DF2": {"apart": {"MoI3*": "Mo to 4 Mo and 1 N; I to 4 Mo (×2); I to 1 Mo", "I*": "I to 4 Mo"}, "along_the_path": {"top": {"eV_against_the_top_on_the_structures_mesh": 0.0, "parting_Mo1–I4_Å": 3.14, "bonded": "Mo to 4 Mo; I to 1 Mo (×3); I to 3 Mo"}, "after": {"eV_against_the_top_on_the_structures_mesh": -0.76, "parting_Mo1–I4_Å": 4.22, "bonded": "Mo to 5 Mo; I to 1 Mo (×2); I to 4 Mo (×2)"}}, "at_the_top": {"bonds_to_the_slab_Å": {"Mo1–Mo(s)": [2.32, 2.9, 2.92, 3.31], "I2–Mo(s)": [2.81], "I3–Mo(s)": [2.85, 3.16, 3.19], "I4–Mo(s)": [2.82], "I5–Mo(s)": [2.8]}, "own_bonds_Å": {"Mo1–I2": 2.84, "Mo1–I3": 3.07, "Mo1–I4": 3.14, "Mo1–I5": 2.85}, "bader_charge_e": -1.1, "bader_charges_e": {"Mo1": 0.53, "I2": -0.4, "I3": -0.4, "I4": -0.44, "I5": -0.39}, "work_function_eV": {"clean": 4.15, "with_it": 4.44}, "d_band_centre_of_the_bonded_atoms_when_clean_eV": -0.32, "largest_move_of_a_slab_atom_Å": 0.29, "wavenumbers_cm-1": "29i 30 33 38 58 60 64 67 92 106 109 112 123 174 181", "structure_Å": "Mo1 0.00 0.00 1.69; I2 2.02 -1.86 2.44; I3 -2.16 -2.15 2.08; I4 2.14 2.11 2.60; I5 -1.89 2.01 2.41; Mo(s) 1.94 1.90 -0.20; Mo(s) -0.95 -0.96 -0.20; Mo(s) -0.97 1.94 -0.23; Mo(s) 1.95 -1.00 -0.23; Mo(s) -1.12 -4.06 -0.25; Mo(s) -4.05 -1.15 -0.24"}}, "notes": ["MoI4* has no energy, as it relaxed to MoI2* + 2 I*.", "Past the top further bonds part, to give MoI2* + 2 I*, so the path doesn't end at the equation's products, and any backward rate follows only from detailed balance."], "doubts": ["Some of these results are doubtful; see the notes after them."], "notes_on_the_results": {"doubts": ["The top had the program's warning on its electronic state: density in vacuum.", "On PET-MAD the molecule broke as it landed in 106 of 112 tries, so it probably also has a faster way to split than this one."]}, "run_times": ["a search for a fragment's poses with the learned potential PET-MAD (113 atoms): 1,768 s on 16 vCPUs (Intel Xeon).", "a search for a step's saddles with the learned potential PET-MAD (113 atoms): 1,997 s on 16 vCPUs (Intel Xeon).", "rev-vdW-DF2 search for a saddle and its ends in our DFT code, with the learned potential PET-MAD choosing the steps, 2 runs (113 atoms): 460 to 6,657 s each on 16 vCPUs (AMD EPYC, Intel Xeon).", "rev-vdW-DF2 relaxation of a slab in our DFT code (108 atoms): 56 s on 16 vCPUs (AMD EPYC).", "rev-vdW-DF2 single point on a slab in our DFT code, with a search for lower electronic states, 2 runs (108 atoms): 35 to 473 s each on 16 vCPUs (AMD EPYC, Intel Xeon).", "r²SCAN+rVV10 single point on a slab in our DFT code, with a search for lower electronic states, 2 runs (108 to 113 atoms): 191 to 332 s each on 16 vCPUs (AMD EPYC, Intel Xeon).", "optB88-vdW single point on a slab in our DFT code, with a search for lower electronic states, 2 runs (108 to 113 atoms): 78 to 247 s each on 16 vCPUs (AMD EPYC, Intel Xeon).", "RPBE single point on a slab in our DFT code, with a search for lower electronic states, 2 runs (108 to 113 atoms): 101 to 180 s each on 16 vCPUs (AMD EPYC, Intel Xeon).", "searches for saddles and their ends with a learned potential, and not DFT (113 atoms): 34 s on one shared H100.", "rev-vdW-DF2 single point on a slab in our DFT code, with a search for lower electronic states (113 atoms): 556 s on 32 vCPUs (Intel Xeon).", "rev-vdW-DF2 force constants of an adsorbate by finite differences in our DFT code (113 atoms): 1,851 s on 16 vCPUs (Intel Xeon)."]}